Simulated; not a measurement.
{"step": "the O vacancy + H₂ → 2 H on its cations", "site": "a vacancy of O", "place": "2.9 Å into the amorphous In₃GaZn₂O₈ from interface 1, amorphous In₃GaZn₂O₈ under amorphous HfO₂", "stack": "amorphous HfO₂ on amorphous In₃GaZn₂O₈", "series": ["the reactions of one O vacancy (at O227, a vacancy of O) in a stack of amorphous HfO₂ on amorphous In₃GaZn₂O₈, by the reagent", "the step the O vacancy + H₂ → 2 H on its cations, at the O vacancy of amorphous In₃GaZn₂O₈ in a stack of amorphous HfO₂ on amorphous In₃GaZn₂O₈, by its depth at interface 1, amorphous In₃GaZn₂O₈ under amorphous HfO₂", "the O vacancy + H₂ → 2 H on its cations, at the vacancy that O227 leaves in a stack of amorphous HfO₂ on amorphous InGa₃Zn₂O₈, and in stacks made from the same glass, by the channel's share of In among In and Ga"], "model": "The clean cell has 260 atoms and is 11.0 × 11.0 Å in the plane. It repeats 14 Å of amorphous In₃GaZn₂O₈ and 12 Å of amorphous HfO₂, with no vacuum. The periodic stack has 14 Å of amorphous In₃GaZn₂O₈ and 12 Å of amorphous HfO₂, with two abrupt interfaces and no hydrogen. Both glasses were melted and quenched together, with walls to keep their cations from mixing, on the learned potential NEP89, and then annealed on the learned potential PET-MAD, while a restraint kept the layers from polarising along the normal. This one was chosen from 8 that r²SCAN relaxed, by their energies, gaps, built-in fields and odd coordinations. It was quenched as InGaZnO₄, and In then replaced half of the Ga, evenly in depth and on the sites with more neighbours. r²SCAN aged it by keeping whichever of 812 local disturbances lowered it, and relaxed its atoms and its period at a fixed area. The glass rearranged on that replacement, with atoms moving by up to 2.3 Å, so a site may have other neighbours than in the InGaZnO₄ stack. The disorder of so small a cell leaves a built-in field of about 0.4 V/nm in the amorphous In₃GaZn₂O₈, in r²SCAN. It is one model of many possible local structures.", "method": "Plane-wave PAW DFT in our DFT code, with waves that fade out about a cutoff of 510 eV and end at 561, the one k-point (¼, ¼, ¼) and 0.01 eV of Gaussian smearing. A model of springs sketched routes for this step, with its possible partners and the sides from which they meet. A learned potential followed those, and proposed 3 routes. The meta-GGA r²SCAN took a single point at each one's top, and relaxed the ends of each, with all atoms free in a fixed lattice. It ran a climbing-image nudged elastic band of five inner images on 3 of them, and the one with about the lowest top is given, with a preference for the named bonds and for low ends. The screened hybrid HSE06 then relaxed that route's ends and band again. The values in the double range-separated hybrid HISS are single points on HSE06's structures. The values in r²SCAN+rVV10 and the GGA RPBE are single points on r²SCAN's structures. The periodic images of each stage's fitted dipole are removed by this study's own model of layered dielectrics. Every functional's start, top and end were solved with a search for lower electronic states. This is one step at one site of one model, and another mechanism can be lower. The energies have no vibrations, tunnelling or temperature.", "known_errors": "Against 10 measured activation energies of H₂'s reaction with dangling bonds and of the H's loss, with zero-point terms, HSE06 was 0.35 eV off on average (16% of their size). That missed our marks, but beat predicting no change between like cases. The others' mean misses were: HISS 0.36 eV (17%), r²SCAN 0.39 eV (18%). At the Si and Ge of a channel, its barriers counted from H₂ in the gas were on average 0.33 eV too low (21%), and its energies to free an H atom 0.48 eV too high (18%). Some of the measured barriers count from H₂ dissolved in the oxide, which could move that first error by 0.1 eV (6%) either way. Those are all in Si, SiGe, SiC or SiO₂, and no other material's, passivant's or step's energy was checked. In 162 cases drawn at random, a wider search from another seed found a top over 0.1 eV lower in r²SCAN for 11, by up to 1.05 eV (65% of its barrier). In 124 cases, VASP's r²SCAN barrier on the same structures differed by 0.01 eV on average (0.9%). A site alone was relaxed once from the clean stack's structure, with no search for lower forms. ", "notes": ["In r²SCAN another route's start, with the reactants placed otherwise, lies 0.18 eV under this one's, so the barrier from there is that much higher.", "The two paths differ in whether Zn42–O112 changes, so some of the functionals' spread may come from that."], "conventions": "The reaction energy is the end's less the start's. Each is this route's own local minimum, with the reactants or the products side by side, and their lowest form can lie well under it. Atoms keep their numbers in the clean stack, but for added ones and the site's own H, which follow those, and z runs across the layers. Each near atom is given in one periodic image, so a bond may cross the cell's edge. An IAO charge is an atom's charge in our DFT code's intrinsic atomic orbitals.", "bonds_in_HSE06": {"broken": ["In21–In26", "In26–O211", "Zn51–O95", "H261–H262"], "formed": ["In21–H262", "In26–H261", "Zn42–O112", "Zn51–H261"]}, "barrier_eV": {"HSE06": 1.18, "HISS": 1.17, "r²SCAN": 1.11, "r²SCAN+rVV10": 1.11, "RPBE": 1.23}, "reverse_barrier_eV": {"HSE06": 1.24, "HISS": 1.43, "r²SCAN": 1.16, "r²SCAN+rVV10": 1.14, "RPBE": 1.0}, "reaction_energy_eV": {"HSE06": -0.06, "HISS": -0.26, "r²SCAN": -0.04, "r²SCAN+rVV10": -0.03, "RPBE": 0.23}, "eV over the neutral site alone and H₂ in the gas": {"start": {"HSE06": 1.03, "HISS": 0.96, "r²SCAN": 0.95, "r²SCAN+rVV10": 0.82, "RPBE": 1.39}, "top": {"HSE06": 2.21, "HISS": 2.13, "r²SCAN": 2.06, "r²SCAN+rVV10": 1.94, "RPBE": 2.62}, "end": {"HSE06": 0.97, "HISS": 0.71, "r²SCAN": 0.9, "r²SCAN+rVV10": 0.79, "RPBE": 1.62}}, "agreement_of_the_functionals": {"spread_of_the_barrier": "0.12 eV, or 10% of HSE06's barrier", "all_give_the_reaction_energy_one_sign": false}, "paths": {"HSE06": {"distance_along_it_angstrom": [0.0, 0.88, 1.73, 2.49, 3.41, 3.77, 4.99], "uncorrected_energy_eV": [0.0, 0.1, 0.43, 1.18, 0.42, 0.26, -0.06], "lengths_angstrom": {"Ga12–H262": [3.58, 2.97, 2.71, 2.64, 2.45, 2.43, 2.3], "Ga20–H261": [5.9, 5.41, 4.97, 4.85, 5.02, 4.99, 4.93], "In21–In26": [2.89, 2.91, 3.0, 3.17, 3.36, 3.33, 3.27], "In21–H261": [3.33, 2.97, 2.83, 2.83, 2.97, 2.95, 3.1], "In21–H262": [2.61, 2.49, 2.27, 1.93, 1.8, 1.81, 1.83], "In26–O211": [2.4, 2.37, 2.34, 2.38, 2.45, 2.49, 2.95], "In26–H261": [3.26, 3.04, 2.91, 2.72, 2.72, 2.56, 1.88], "Zn42–O112": [2.6, 2.55, 2.5, 2.53, 2.51, 2.46, 2.28], "Zn51–O95": [2.12, 2.3, 2.6, 2.68, 2.69, 2.66, 3.02], "Zn51–H261": [2.16, 2.1, 1.97, 1.7, 1.62, 1.64, 1.69], "H261–H262": [0.75, 0.75, 0.76, 1.15, 2.12, 2.36, 2.53]}}, "r²SCAN": {"distance_along_it_angstrom": [0.0, 0.85, 1.71, 2.52, 3.23, 3.95, 4.75], "uncorrected_energy_eV": [0.0, 0.09, 0.41, 1.11, 0.52, 0.09, -0.05], "lengths_angstrom": {"Ga12–H262": [3.55, 2.97, 2.72, 2.63, 2.48, 2.41, 2.29], "Ga20–H261": [5.89, 5.42, 5.0, 4.84, 5.0, 4.96, 4.96], "In21–In26": [2.92, 2.95, 3.05, 3.2, 3.35, 3.31, 3.28], "In21–H261": [3.33, 2.97, 2.86, 2.86, 3.02, 3.04, 3.13], "In21–H262": [2.62, 2.52, 2.28, 1.93, 1.81, 1.82, 1.84], "In26–O211": [2.38, 2.35, 2.33, 2.37, 2.44, 2.61, 2.89], "In26–H261": [3.24, 3.04, 2.86, 2.64, 2.6, 2.19, 1.9], "Zn51–O95": [2.12, 2.29, 2.63, 2.72, 2.76, 2.77, 3.01], "Zn51–H261": [2.15, 2.12, 1.96, 1.67, 1.58, 1.63, 1.66], "H261–H262": [0.75, 0.74, 0.76, 1.16, 1.92, 2.38, 2.52]}}}, "hydrogen's_vibrations_in_r²SCAN": {"moving_atoms_with_all_others_held": ["H261", "H262"], "harmonic_modes_per_cm": {"start": [323, 471, 573, 583, 812, 4271], "top": ["927i", 551, 778, 958, 1335, 1406], "end": [640, 725, 825, 963, 1465, 1599], "H₂ in the gas": [4437]}, "zero_point_energy_to_add_eV": {"barrier": {"H": -0.124, "D": -0.088}, "top_over_H₂_in_the_gas": {"H": 0.04, "D": 0.03}, "reverse_barrier": {"H": -0.074, "D": -0.052}, "reaction_energy": {"H": -0.05, "D": -0.036}}}, "rates": {"about": "Estimates as (kT/h) exp(−barrier/kT), with any zero-point term above, and with no entropy or tunnelling. They are for atoms that already lie as at that end, so the supply of a reactant isn't in them. A barrier under 0.15 eV has none, nor has a path with no top between its ends, or an end that is held or that lies over a dip. The isotope ratio is from the harmonic partition functions of the modes above. An error of 0.1 eV is a factor of 18 at 125 °C, and of 6 at 400 °C.", "forward at 125 °C": {"log10_per_second": {"HSE06": -0.4, "HISS": -0.3, "r²SCAN": 0.4, "r²SCAN+rVV10": 0.4, "RPBE": -1.1}, "spread_in_decades": 1.5, "rate_over_that_with_D_for_every_moving_H": 4.2}, "forward at 400 °C": {"log10_per_second": {"HSE06": 5.2, "HISS": 5.3, "r²SCAN": 5.8, "r²SCAN+rVV10": 5.8, "RPBE": 4.9}, "spread_in_decades": 0.9, "rate_over_that_with_D_for_every_moving_H": 2.7}, "reverse at 125 °C": {"log10_per_second": {"HSE06": -1.8, "HISS": -4.2, "r²SCAN": -0.8, "r²SCAN+rVV10": -0.6, "RPBE": 1.2}, "spread_in_decades": 5.4, "rate_over_that_with_D_for_every_moving_H": 2.0}, "reverse at 400 °C": {"log10_per_second": {"HSE06": 4.4, "HISS": 3.0, "r²SCAN": 5.0, "r²SCAN+rVV10": 5.2, "RPBE": 6.2}, "spread_in_decades": 3.2, "rate_over_that_with_D_for_every_moving_H": 1.6}}, "electrons_in_HSE06": {"gap of amorphous In₃GaZn₂O₈, eV": 2.26, "start": {"iao_charges": {"H261": 0.01, "H262": -0.01, "Ga12": 1.03, "Ga20": 1.0, "In21": 0.74, "In26": 0.91}, "localised orbitals over the valence edge of amorphous In₃GaZn₂O₈": [{"eV": 1.54, "spin": "both", "filling": 1.0, "largest_shares": {"In21": 0.24, "In26": 0.13, "O251": 0.1, "O85": 0.08}}]}, "top": {"iao_charges": {"H261": -0.4, "H262": -0.04, "Ga12": 1.04, "Ga20": 1.0, "In21": 0.9, "In26": 1.05}, "localised orbitals over the valence edge of amorphous In₃GaZn₂O₈": [{"eV": 1.69, "spin": "both", "filling": 1.0, "largest_shares": {"H261": 0.23, "H262": 0.15, "In21": 0.1, "Zn51": 0.07}}]}, "end": {"iao_charges": {"H261": -0.36, "H262": -0.22, "Ga12": 1.03, "Ga20": 1.01, "In21": 1.07, "In26": 1.01}, "localised orbitals over the valence edge of amorphous In₃GaZn₂O₈": [{"eV": -0.01, "spin": "both", "filling": 1.0, "largest_shares": {"H261": 0.27, "O95": 0.14, "Zn51": 0.07, "O257": 0.07}}]}}, "ends_in_HSE06": {"start": [{"atom": "H261", "bonds_angstrom": {"H262": 0.747}}, {"atom": "H262", "bonds_angstrom": {"H261": 0.747}}, {"atom": "Ga12", "bonds_angstrom": {"O212": 1.844, "O112": 1.858, "O196": 1.861, "O95": 1.864}, "bond_angles_degrees": [93.3, 93.6, 107.6, 108.1, 118.3, 127.0]}, {"atom": "Ga20", "bonds_angstrom": {"O83": 1.876, "O82": 1.943, "O112": 1.957, "O197": 1.96, "O218": 1.981}}, {"atom": "In21", "bonds_angstrom": {"O85": 2.079, "O82": 2.294, "O237": 2.311, "O213": 2.34, "In26": 2.891}}, {"atom": "In26", "bonds_angstrom": {"O95": 2.127, "O251": 2.138, "O105": 2.17, "O191": 2.309, "O211": 2.399, "In21": 2.891}}], "end": [{"atom": "H261", "bonds_angstrom": {"Zn51": 1.692, "In26": 1.884}, "bond_angles_degrees": [130.6]}, {"atom": "H262", "bonds_angstrom": {"In21": 1.825}}, {"atom": "Ga12", "bonds_angstrom": {"O95": 1.827, "O212": 1.86, "O196": 1.865, "O112": 1.883}, "bond_angles_degrees": [90.1, 93.0, 102.9, 110.4, 124.1, 127.4]}, {"atom": "Ga20", "bonds_angstrom": {"O83": 1.87, "O82": 1.955, "O197": 1.959, "O112": 1.963, "O218": 2.025}}, {"atom": "In21", "bonds_angstrom": {"H262": 1.825, "O85": 2.023, "O213": 2.184, "O82": 2.209, "O237": 2.264}}, {"atom": "In26", "bonds_angstrom": {"H261": 1.884, "O95": 2.055, "O251": 2.092, "O105": 2.141, "O191": 2.231}}]}, "near_atoms_in_HSE06_angstrom": {"start": {"H262": [-0.61, -0.59, 1.15], "H261": [-0.94, -1.1, 1.57], "In21": [0.45, 1.67, 0.37], "In26": [-1.33, 0.22, -1.39], "O95": [-0.32, -1.66, -1.3], "O237": [2.17, 0.43, 1.27], "O85": [-0.65, 1.46, 2.13], "Ga12": [1.44, -1.21, -1.72], "Zn51": [-0.35, -2.85, 0.46], "O191": [-2.95, -0.13, 0.22], "O212": [2.51, -1.75, -0.32], "O251": [-1.75, 2.31, -1.35], "Zn57": [-0.01, 0.05, 3.23], "Zn41": [-2.48, 1.18, 1.65], "O112": [1.73, 0.23, -2.86], "O113": [0.88, -2.54, 1.94], "O82": [2.34, 2.67, -0.44], "Ga20": [2.27, 2.02, -2.27], "O257": [-2.0, -2.88, 1.39], "O211": [-0.93, 0.71, -3.7], "O213": [-0.29, 3.88, 0.62], "Ga11": [-3.39, -1.83, 0.86], "O105": [-3.06, -0.5, -2.48], "O197": [0.7, 3.08, -2.76], "O196": [1.71, -2.78, -2.69], "O117": [-1.42, -1.41, 3.93], "In34": [-0.34, -3.6, -2.73], "Ga8": [0.69, 0.2, -4.42], "O218": [3.95, 1.09, -1.79], "In23": [2.26, -3.98, -0.83], "Zn42": [4.24, -0.14, -3.41], "O83": [3.19, 2.91, -3.64]}, "top, those over 0.1 Å from the start": {"H262": [0.0, 0.0, 0.0], "H261": [-0.17, -0.92, 0.65], "In21": [0.45, 1.83, 0.45], "In26": [-1.44, 0.17, -1.49], "O95": [-0.32, -1.5, -1.85], "O85": [-0.71, 1.38, 2.09], "Ga12": [1.49, -1.19, -1.82], "Zn51": [-0.33, -2.62, 0.59], "O251": [-1.7, 2.23, -1.3], "Zn57": [-0.11, -0.06, 3.16], "O113": [0.99, -2.71, 2.03], "O105": [-3.17, -0.48, -2.57], "O196": [1.83, -2.78, -2.71], "In34": [-0.35, -3.49, -2.76]}, "end, those over 0.1 Å from the start": {"H262": [0.64, 0.79, -0.99], "H261": [-0.7, -0.95, 0.28], "In21": [0.53, 1.9, 0.45], "In26": [-1.5, -0.07, -1.19], "O95": [-0.25, -1.37, -2.19], "O237": [2.14, 0.59, 1.35], "O85": [-0.71, 1.16, 1.87], "Ga12": [1.53, -1.12, -1.91], "Zn51": [-0.43, -2.59, 0.56], "O191": [-3.19, -0.16, 0.26], "O212": [2.42, -1.61, -0.35], "O251": [-1.67, 2.01, -1.19], "Zn57": [-0.1, -0.07, 3.16], "Zn41": [-2.58, 1.15, 1.62], "O112": [1.95, 0.31, -3.06], "O113": [0.84, -2.4, 2.0], "O257": [-2.1, -2.92, 1.43], "O211": [-0.91, 0.77, -3.96], "Ga11": [-3.5, -1.87, 0.93], "O197": [0.67, 3.15, -2.66], "O196": [1.89, -2.75, -2.74], "In34": [-0.3, -3.44, -2.82], "O218": [4.0, 1.17, -1.75], "In23": [2.22, -3.86, -0.8], "Zn42": [4.15, -0.12, -3.48]}}, "other_routes_in_r²SCAN": ["Its top lies 0.19 eV over the given one's.", "Its top lies 0.03 eV over the given one's."], "run_times": ["r²SCAN relaxation in our DFT code (260 atoms): 135 s on 16 vCPUs (AMD EPYC).", "r²SCAN single point with a search for lower states in our DFT code, 5 runs (259 to 261 atoms): 209 to 296 s each on 32 vCPUs (AMD EPYC).", "sketches of the reaction's routes from a model of springs: 6 s on 2 vCPUs (AMD EPYC).", "searches for saddles and their ends with a learned potential, and not DFT (261 atoms): 65 s on one shared H100.", "r²SCAN single point in our DFT code, 3 runs (261 atoms): 92 to 147 s each on 16 vCPUs (AMD EPYC).", "r²SCAN relaxation of a reaction's end in our DFT code, 7 runs (259 to 261 atoms): 198 to 452 s each on 16 vCPUs (AMD EPYC).", "r²SCAN elastic band in our DFT code, 3 runs (261 atoms): 1,048 to 2,047 s each on 32 vCPUs (AMD EPYC).", "HSE06 relaxation in our DFT code (260 atoms): 35 s on one H200.", "HSE06 single point with a search for lower states in our DFT code (260 atoms): 1,199 s on 32 vCPUs (AMD EPYC).", "HSE06 relaxation of a reaction's end in our DFT code (261 atoms): 27 s on one H200.", "HSE06 relaxation of a reaction's end in our DFT code, 2 runs (259 to 261 atoms): 22 to 28 s each on one H100.", "HSE06 elastic band in our DFT code (261 atoms): 173 s on one H200.", "HSE06 single point with a search for lower states in our DFT code, 4 runs (259 to 261 atoms): 61 to 65 s each on one H200.", "HISS single point with a search for lower states in our DFT code, 4 runs (259 to 261 atoms): 80 to 98 s each on one H200.", "HISS single point with a search for lower states in our DFT code (260 atoms): 1,479 s on 32 vCPUs (AMD EPYC).", "RPBE single point with a search for lower states in our DFT code, 5 runs (259 to 261 atoms): 109 to 129 s each on 32 vCPUs (AMD EPYC, Intel Xeon).", "r²SCAN+rVV10 single point with a search for lower states in our DFT code, 5 runs (259 to 261 atoms): 138 to 508 s each on 32 vCPUs (AMD EPYC, Intel Xeon).", "r²SCAN displacements of hydrogen in our DFT code, 3 runs (261 atoms): 708 to 852 s each on 16 vCPUs (AMD EPYC)."]}